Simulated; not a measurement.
{"formula": "ZrTaFe", "space_group": "Imma", "property": "magnetocrystalline anisotropy and orbital moments", "method": {"name": "r²SCAN with spin–orbit coupling, in the projected form, by second variation, summed by tetrahedra, without the spins' canting", "program": "dft", "known_error": "On 20 ferromagnetic metals in our tests, given their measured structures and orders, it had the measured easy direction for 16 and the anisotropy constant within a factor of two for 10, but another order can reverse its sign. r²SCAN has no unique form for spins that can tilt. On 60 random magnets with small cells, in the DFT code but with smearing, older PAW data and coarser k-meshes, the spin–orbit part in its multicollinear form, which we trust less, differed from the projected form's by a median of 21%, and had the other sign for 6."}, "notes": ["In the calculated order, spins are parallel out to 2.62 Å, and opposed in all of the Fe–Fe pairs at 4.56 Å and in 4/5 at 5.26 Å. The real crystal's pattern can be another.", "With so heavy an element, second variation can be a third off a self-consistent result.", "The anisotropy is for 0 K, and includes the dipolar energy. We haven't tested the orbital moments against measurements.", "The remaining notes are on the crystal's structure and ground state.", "r²SCAN puts the magnetic metals Cr, Fe and Co too low in energy beside many of their compounds, so one that has been made can seem unstable, most of all where that element is among its competing phases.", "r²SCAN can give a metal moments that are too large, or that the real one lacks, and can choose the wrong order."], "structure": {"cell": {"a": 5.249, "b": 5.444, "c": 7.309}, "sites": [["Zr", "4e", 0, 0.25, 0.6203], ["Ta", "4a", 0, 0, 0], ["Fe", "4c", 0.25, 0.25, 0.25]], "relaxed_in": "r²SCAN", "starting_structure": "a calculated one from the Open Quantum Materials Database"}, "values": {"anisotropy_constant_MJ_per_m3": 1.89, "anisotropy_energy_meV_per_magnetic_atom": 0.62, "easy_axis": "b", "hard_axis": "a", "direction_is_clear_of_the_k_point_error": true, "orbital_moments_μB": {"spins along b": {"Zr": -0.003, "Fe": 0.048}, "spins along c": {"Zr": -0.014, "Fe": 0.034}}}, "ground_state": {"method": "r²SCAN", "program": "dft", "energy_above_hull_meV_per_atom": 44, "magnetic_order": "antiferromagnetic"}, "notes_on_the_results": {"notes": ["Spin–orbit coupling is added to the collinear state by second variation. In r²SCAN the spin moments within atomic spheres are Zr ±0.11, Fe ±2.14 μB.", "The easiest direction is b. Spins along c cost 0.62 meV per magnetic atom more, and along a, the hardest, 1.52. The barrier between the first two is K = 1.89 MJ/m³, to within about 0.08 from the k-points and how they are summed.", "In meV per magnetic atom, the energy along c less that along b is made of +0.58 from spin–orbit coupling in second variation with smearing, +0.03 from removing the smearing and +0.00 from the dipolar fields between the atoms (without a sample's shape). Half the change in each element's spin–orbit energy is Zr −0.16, Ta +0.64, Fe +0.04. That splits what two elements cause together equally between them, and would add up to the first part if second order were exact.", "Orbital moments are means over a site's atoms, projected on orthogonalised (Löwdin) atomic orbitals, in second variation, and positive where parallel to the atom's spin.", "The dipolar part is summed over the spin density of the run without spin–orbit coupling. It leaves out each atom's field on itself, taking an atom to be all the points that lie nearest to it.", "In its projected form, r²SCAN sees the spin density only along the direction that is being tested, so a tilt of the spins away from that direction has no exchange field. Symmetry lets the spins cant when they lie along some of these directions. The projected form leaves out the energy of that canting, which can exceed the whole anisotropy, and reverse its sign.", "The finest k-mesh has 1,960 points. The directions' energies are summed on it by tetrahedra, which have no smearing but converge more slowly with the k-mesh. The density, the spin and orbital moments and the elements' shares have a Gaussian smearing of 0.1 eV. The PAW data and the cutoff, of 561 eV, are the defaults of the DFT code."]}, "run_times": {"this_property": ["r²SCAN single point (12 atoms, 245 k-points, spin-polarised): 2.2 min on 8 vCPUs (Intel Xeon).", "NumPy and SciPy, dipolar sum over the spin density: 19 s on 8 vCPUs (Intel Xeon).", "r²SCAN single point with force-theorem magnetic anisotropy, continued from the converged state (12 atoms, 245 k-points, 1,960-point k-mesh for the non-self-consistent bands, spin-polarised): 20 min on 8 vCPUs (Intel Xeon).", "Together these used 3.0 vCPU-hours."]}}